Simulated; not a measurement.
{"formula": "Ti4Ni3Pd", "space_group": "R-3m", "property": "magnetic moments under pressure", "method": {"name": "r²SCAN, from cells of slightly less and more volume with the shape and atoms relaxed, at 0 K", "program": "dft", "known_error": "In our tests of r²SCAN on three strongly magnetic metals, the net moment's fall with pressure was within 12% of the measured one in two of them, but three times too small in YFe₂, and in 29 crystals whose d ln m/d ln V was 1 or more, another meta-GGA found no magnetic order in half, and typically differed by a factor of two in the rest."}, "notes": ["The remaining notes are on the crystal's structure and ground state.", "r²SCAN can give a metal moments that are too large, or that the real one lacks, and can choose the wrong order."], "caution": "Some of these results are doubtful; see the notes after them.", "values": {"log_moment_slope_with_log_volume": 1.65, "hydrostatic_bulk_modulus_GPa": 165}, "structure": {"cell": {"a": 4.301, "c": 20.963}, "sites": [["Ti", "6c", 0, 0, 0.1173], ["Ti", "6c", 0, 0, 0.3675], ["Ni", "3a", 0, 0, 0], ["Ni", "6c", 0, 0, 0.2389], ["Pd", "3b", 0, 0, 0.5]], "relaxed_in": "r²SCAN", "starting_structure": "a calculated one from the Alexandria database"}, "ground_state": {"method": "r²SCAN", "program": "dft", "energy_above_hull_meV_per_atom": 82, "magnetic_order": "ferromagnetic", "kind_of_order_is_decided_in_this_method": false}, "notes_on_the_results": {"notes": ["With 2% less and more volume (steps of 0.02 in ln V), and the shape and atoms relaxed, in the same magnetic order, the pressure changes by +3.43 and −3.16 GPa, which is a bulk modulus of 165 GPa. Each 1% of volume changes a by 0.32% and c by 0.35%.", "The integral of the spin density's size, which is 0.33 μB per atom, changes by −3.83% when squeezed and by +2.78% when stretched, so d ln m/d ln V is 1.65. The net moment changes by −0.089 and +0.063 μB per formula unit.", "In this method a strain lowers the structure's energy, so it is mechanically unstable, and these results are for it with its symmetry kept.", "The remaining notes are on the crystal's structure and ground state.", "The magnetic order is undecided, since the lowest states are too close to rank with confidence."]}, "run_times": {"this_property": ["r²SCAN relaxation in a fixed cell, 5 runs (8 atoms, 864 k-points, spin-polarised): from 14 s (1 step) to 23 s (3 steps) on 16 vCPUs (AMD EPYC), summing to 97 s."]}}